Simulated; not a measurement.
{"material": "amorphous Sc₀.₇Hf₀.₃O₁.₄₁N₀.₁₆ on GaN", "family": "amorphous insulators on GaN and silicon carbide", "design": {"channel": "GaN", "host": "Sc", "guest": "Hf", "share": 0.3, "nitrogen": 0.1}, "what": "one periodic stack of amorphous Sc₀.₇Hf₀.₃O₁.₄₁N₀.₁₆ and GaN(0001), with two interfaces", "formula": "Ga120Hf13Sc30H18N128O68", "method": "Quenched from the melt with the learned potential PET-MAD, and partly relaxed in r²SCAN with the channel's inner planes held. The barriers use this stack's line-up, HSE06 edges for the channel, and dielectric-dependent PBE0 edges for the vibrating glass. The channel is two mirrored halves, whose backs are capped with hydrogen and face each other across a gap.", "check_against_measurements": {"summary": "Barriers for holes were compared with 18 photoemission values from three groups, mostly of simple oxides on GaN. A change of insulator within one group's values was 0.63 eV off, against 1.03 eV for predicting no change, but among the metal oxides alone it was hardly better than predicting no change. Barriers for electrons failed the same check (1.6 eV off, no better than no change), and oxynitrides, the interface's own dipole and the other properties are unchecked.", "properties": {"barrier for holes": {"bar": "missed, with an error in a change of 0.63 eV, where 0.5 was allowed and predicting no change gives 1.03", "least_change_taken_as_resolved": "0.65 eV"}}, "failed": {"barrier for electrons": "an error in a change of 1.63 eV, against a bar of 0.50 and 1.60 for predicting no change"}}, "known_limit": "Against 12 measured cases on GaN and SiC, ten of this method's conduction edges were within about 0.8 eV, as often high as low. MgO's was about 3 eV too low, and that of an oxide of Al and Ti 1.5 eV too high. So a change in the barrier for electrons between insulators was no better than predicting none.", "caveats": ["By our own rule, a cell is partly crystallised if its cations' strongest Bragg peak is over half a perfect crystal's. Glassy ones have 0.15 to 0.4 of it, and some lie between.", "The hybrid's gaps of these glasses can miss those of real films by about 2 eV either way. Silica's is 9.9 eV against a measured 8.9 (Afanas'ev and Stesmans, 2000), and MgO's barriers on GaN are 2.3 eV for holes and 0.1 for electrons, against a measured 1.2 and 2.8 (Supardan and colleagues, 2019)."], "quench_ps": 13.8, "partly_crystallised": false, "strongest_bragg_peak_of_the_cations": 0.316, "barriers_ev": {"electrons": 1.059, "holes": 0.706}, "r2scan_gap_at_one_k_point_ev": 2.064, "largest_force_left_ev_angstrom": 0.129, "structure_from_learned_potential": {"lattice_angstrom": [[9.567, 5.524, 0.0], [-9.567, 5.524, 0.0], [0.0, 0.0, 44.549]], "sites_fractional": [["Ga", 0.0007, 0.5008, 0.6289], ["Ga", 0.1679, 0.8303, 0.626], ["Ga", 0.9984, 0.001, 0.6297], ["Ga", 0.1703, 0.3338, 0.6296], ["Ga", 0.3347, 0.6635, 0.629], ["Ga", 0.3354, 0.1636, 0.6289], ["Ga", 0.507, 0.5014, 0.6309], ["Ga", 0.6712, 0.8369, 0.6314], ["Ga", 0.4993, 0.9979, 0.6295], ["Ga", 0.6711, 0.3345, 0.631], ["Ga", 0.8357, 0.6691, 0.6297], ["Ga", 0.8347, 0.1674, 0.6308], ["N", 0.169, 0.6622, 0.6142], ["N", 0.3353, 0.9993, 0.6142], ["N", 0.1688, 0.1661, 0.6156], ["N", 0.3382, 0.4982, 0.6155], ["N", 0.5018, 0.8321, 0.6156], ["N", 0.503, 0.3328, 0.6166], ["N", 0.6691, 0.6692, 0.6158], ["N", 0.8336, 0.0022, 0.6152], ["N", 0.6672, 0.166, 0.6164], ["N", 0.8333, 0.5012, 0.6151], ["N", 0.0008, 0.8359, 0.615], ["N", 0.0026, 0.3332, 0.6161], ["Ga", 0.1671, 0.6653, 0.5708], ["Ga", 0.3343, 0.0004, 0.5708], ["Ga", 0.1668, 0.1664, 0.5716], ["Ga", 0.3342, 0.4997, 0.5716], ["Ga", 0.5007, 0.8332, 0.5718], ["Ga", 0.5009, 0.3337, 0.5721], ["Ga", 0.6668, 0.6673, 0.5719], ["Ga", 0.833, 0.0002, 0.5717], ["Ga", 0.6668, 0.1667, 0.572], ["Ga", 0.8329, 0.5002, 0.5715], ["Ga", 0.9993, 0.8338, 0.5712], ["Ga", 0.0003, 0.3329, 0.5718], ["N", 0.0, 0.5, 0.5571], ["N", 0.1667, 0.8333, 0.5571], ["N", 0.0, 0.0, 0.5571], ["N", 0.1667, 0.3333, 0.5571], ["N", 0.3333, 0.6667, 0.5571], ["N", 0.3333, 0.1667, 0.5571], ["N", 0.5, 0.5, 0.5571], ["N", 0.6667, 0.8333, 0.5571], ["N", 0.5, 0.0, 0.5571], ["N", 0.6667, 0.3333, 0.5571], ["N", 0.8333, 0.6667, 0.5571], ["N", 0.8333, 0.1667, 0.5571], ["Ga", 0.0, 0.5, 0.5132], ["Ga", 0.1667, 0.8333, 0.5132], ["Ga", 0.0, 0.0, 0.5132], ["Ga", 0.1667, 0.3333, 0.5132], ["Ga", 0.3333, 0.6667, 0.5132], ["Ga", 0.3333, 0.1667, 0.5132], ["Ga", 0.5, 0.5, 0.5132], ["Ga", 0.6667, 0.8333, 0.5132], ["Ga", 0.5, 0.0, 0.5132], ["Ga", 0.6667, 0.3333, 0.5132], ["Ga", 0.8333, 0.6667, 0.5132], ["Ga", 0.8333, 0.1667, 0.5132], ["N", 0.1667, 0.6667, 0.4988], ["N", 0.3333, 1.0, 0.4988], ["N", 0.1667, 0.1667, 0.4988], ["N", 0.3333, 0.5, 0.4988], ["N", 0.5, 0.8333, 0.4988], ["N", 0.5, 0.3333, 0.4988], ["N", 0.6667, 0.6667, 0.4988], ["N", 0.8333, 1.0, 0.4988], ["N", 0.6667, 0.1667, 0.4988], ["N", 0.8333, 0.5, 0.4988], ["N", 0.0, 0.8333, 0.4988], ["N", 1.0, 0.3333, 0.4988], ["Ga", 0.1667, 0.6667, 0.4549], ["Ga", 0.3333, 1.0, 0.4549], ["Ga", 0.1667, 0.1667, 0.4549], ["Ga", 0.3333, 0.5, 0.4549], ["Ga", 0.5, 0.8333, 0.4549], ["Ga", 0.5, 0.3333, 0.4549], ["Ga", 0.6667, 0.6667, 0.4549], ["Ga", 0.8333, 1.0, 0.4549], ["Ga", 0.6667, 0.1667, 0.4549], ["Ga", 0.8333, 0.5, 0.4549], ["Ga", 0.0, 0.8333, 0.4549], ["Ga", 1.0, 0.3333, 0.4549], ["N", 0.0, 0.5, 0.4405], ["N", 0.1667, 0.8333, 0.4405], ["N", 0.0, 0.0, 0.4405], ["N", 0.1667, 0.3333, 0.4405], ["N", 0.3333, 0.6667, 0.4405], ["N", 0.3333, 0.1667, 0.4405], ["N", 0.5, 0.5, 0.4405], ["N", 0.6667, 0.8333, 0.4405], ["N", 0.5, 0.0, 0.4405], ["N", 0.6667, 0.3333, 0.4405], ["N", 0.8333, 0.6667, 0.4405], ["N", 0.8333, 0.1667, 0.4405], ["Ga", 0.0, 0.5, 0.3966], ["Ga", 0.1667, 0.8333, 0.3966], ["Ga", 0.0, 0.0, 0.3966], ["Ga", 0.1667, 0.3333, 0.3966], ["Ga", 0.3333, 0.6667, 0.3966], ["Ga", 0.3333, 0.1667, 0.3966], ["Ga", 0.5, 0.5, 0.3966], ["Ga", 0.6667, 0.8333, 0.3966], ["Ga", 0.5, 0.0, 0.3966], ["Ga", 0.6667, 0.3333, 0.3966], ["Ga", 0.8333, 0.6667, 0.3966], ["Ga", 0.8333, 0.1667, 0.3966], ["N", 0.1667, 0.6667, 0.3822], ["N", 0.3333, 1.0, 0.3822], ["N", 0.1667, 0.1667, 0.3822], ["N", 0.3333, 0.5, 0.3822], ["N", 0.5, 0.8333, 0.3822], ["N", 0.5, 0.3333, 0.3822], ["N", 0.6667, 0.6667, 0.3822], ["N", 0.8333, 1.0, 0.3822], ["N", 0.6667, 0.1667, 0.3822], ["N", 0.8333, 0.5, 0.3822], ["N", 0.0, 0.8333, 0.3822], ["N", 1.0, 0.3333, 0.3822], ["H", 0.3333, 1.0, 0.3594], ["H", 0.1667, 0.1667, 0.3594], ["H", 0.3333, 0.5, 0.3594], ["H", 0.5, 0.8333, 0.3594], ["H", 0.6667, 0.6667, 0.3594], ["H", 0.6667, 0.1667, 0.3594], ["H", 0.8333, 0.5, 0.3594], ["H", 0.0, 0.8333, 0.3594], ["H", 1.0, 0.3333, 0.3594], ["Ga", 0.9994, 0.5053, 0.0015], ["Ga", 0.1653, 0.8388, 0.9999], ["Ga", 0.9967, 0.0015, 0.9985], ["Ga", 0.1661, 0.3384, 0.0008], ["Ga", 0.3328, 0.6692, 0.9996], ["Ga", 0.3315, 0.1703, 0.0011], ["Ga", 0.4992, 0.5062, 0.9986], ["Ga", 0.6656, 0.8372, 0.9999], ["Ga", 0.4996, 0.005, 0.001], ["Ga", 0.6656, 0.3368, 0.0007], ["Ga", 0.8326, 0.6724, 0.0008], ["Ga", 0.8338, 0.1726, 0.9984], ["N", 0.1671, 0.672, 0.0139], ["N", 0.3328, 0.0046, 0.0147], ["N", 0.163, 0.168, 0.0138], ["N", 0.3319, 0.5041, 0.0149], ["N", 0.4997, 0.837, 0.0141], ["N", 0.4987, 0.338, 0.0141], ["N", 0.6658, 0.6711, 0.0142], ["N", 0.8324, 0.0037, 0.0136], ["N", 0.6669, 0.1713, 0.0147], ["N", 0.8314, 0.5045, 0.0146], ["N", 0.9991, 0.8371, 0.0146], ["N", 0.9994, 0.3379, 0.0147], ["Ga", 0.1674, 0.6676, 0.0581], ["Ga", 0.3334, 0.0005, 0.0585], ["Ga", 0.1657, 0.1664, 0.058], ["Ga", 0.3334, 0.5007, 0.0582], ["Ga", 0.5001, 0.8335, 0.0582], ["Ga", 0.5, 0.3343, 0.0581], ["Ga", 0.6663, 0.6671, 0.0581], ["Ga", 0.8335, 0.0006, 0.0577], ["Ga", 0.6673, 0.1674, 0.0582], ["Ga", 0.833, 0.5005, 0.0585], ["Ga", 0.0001, 0.8341, 0.0582], ["Ga", 0.9998, 0.3334, 0.0583], ["N", 0.0, 0.5, 0.0727], ["N", 0.1667, 0.8333, 0.0727], ["N", 0.0, 0.0, 0.0727], ["N", 0.1667, 0.3333, 0.0727], ["N", 0.3333, 0.6667, 0.0727], ["N", 0.3333, 0.1667, 0.0727], ["N", 0.5, 0.5, 0.0727], ["N", 0.6667, 0.8333, 0.0727], ["N", 0.5, 0.0, 0.0727], ["N", 0.6667, 0.3333, 0.0727], ["N", 0.8333, 0.6667, 0.0727], ["N", 0.8333, 0.1667, 0.0727], ["Ga", 0.0, 0.5, 0.1166], ["Ga", 0.1667, 0.8333, 0.1166], ["Ga", 0.0, 0.0, 0.1166], ["Ga", 0.1667, 0.3333, 0.1166], ["Ga", 0.3333, 0.6667, 0.1166], ["Ga", 0.3333, 0.1667, 0.1166], ["Ga", 0.5, 0.5, 0.1166], ["Ga", 0.6667, 0.8333, 0.1166], ["Ga", 0.5, 0.0, 0.1166], ["Ga", 0.6667, 0.3333, 0.1166], ["Ga", 0.8333, 0.6667, 0.1166], ["Ga", 0.8333, 0.1667, 0.1166], ["N", 0.1667, 0.6667, 0.131], ["N", 0.3333, 1.0, 0.131], ["N", 0.1667, 0.1667, 0.131], ["N", 0.3333, 0.5, 0.131], ["N", 0.5, 0.8333, 0.131], ["N", 0.5, 0.3333, 0.131], ["N", 0.6667, 0.6667, 0.131], ["N", 0.8333, 1.0, 0.131], ["N", 0.6667, 0.1667, 0.131], ["N", 0.8333, 0.5, 0.131], ["N", 0.0, 0.8333, 0.131], ["N", 1.0, 0.3333, 0.131], ["Ga", 0.1667, 0.6667, 0.1749], ["Ga", 0.3333, 1.0, 0.1749], ["Ga", 0.1667, 0.1667, 0.1749], ["Ga", 0.3333, 0.5, 0.1749], ["Ga", 0.5, 0.8333, 0.1749], ["Ga", 0.5, 0.3333, 0.1749], ["Ga", 0.6667, 0.6667, 0.1749], ["Ga", 0.8333, 1.0, 0.1749], ["Ga", 0.6667, 0.1667, 0.1749], ["Ga", 0.8333, 0.5, 0.1749], ["Ga", 0.0, 0.8333, 0.1749], ["Ga", 1.0, 0.3333, 0.1749], ["N", 0.0, 0.5, 0.1893], ["N", 0.1667, 0.8333, 0.1893], ["N", 0.0, 0.0, 0.1893], ["N", 0.1667, 0.3333, 0.1893], ["N", 0.3333, 0.6667, 0.1893], ["N", 0.3333, 0.1667, 0.1893], ["N", 0.5, 0.5, 0.1893], ["N", 0.6667, 0.8333, 0.1893], ["N", 0.5, 0.0, 0.1893], ["N", 0.6667, 0.3333, 0.1893], ["N", 0.8333, 0.6667, 0.1893], ["N", 0.8333, 0.1667, 0.1893], ["Ga", 0.0, 0.5, 0.2332], ["Ga", 0.1667, 0.8333, 0.2332], ["Ga", 0.0, 0.0, 0.2332], ["Ga", 0.1667, 0.3333, 0.2332], ["Ga", 0.3333, 0.6667, 0.2332], ["Ga", 0.3333, 0.1667, 0.2332], ["Ga", 0.5, 0.5, 0.2332], ["Ga", 0.6667, 0.8333, 0.2332], ["Ga", 0.5, 0.0, 0.2332], ["Ga", 0.6667, 0.3333, 0.2332], ["Ga", 0.8333, 0.6667, 0.2332], ["Ga", 0.8333, 0.1667, 0.2332], ["N", 0.1667, 0.6667, 0.2476], ["N", 0.3333, 1.0, 0.2476], ["N", 0.1667, 0.1667, 0.2476], ["N", 0.3333, 0.5, 0.2476], ["N", 0.5, 0.8333, 0.2476], ["N", 0.5, 0.3333, 0.2476], ["N", 0.6667, 0.6667, 0.2476], ["N", 0.8333, 1.0, 0.2476], ["N", 0.6667, 0.1667, 0.2476], ["N", 0.8333, 0.5, 0.2476], ["N", 0.0, 0.8333, 0.2476], ["N", 1.0, 0.3333, 0.2476], ["H", 0.3333, 1.0, 0.2705], ["H", 0.1667, 0.1667, 0.2705], ["H", 0.3333, 0.5, 0.2705], ["H", 0.5, 0.8333, 0.2705], ["H", 0.6667, 0.6667, 0.2705], ["H", 0.6667, 0.1667, 0.2705], ["H", 0.8333, 0.5, 0.2705], ["H", 0.0, 0.8333, 0.2705], ["H", 1.0, 0.3333, 0.2705], ["O", 0.9991, 0.6509, 0.8409], ["Hf", 0.4986, 0.8245, 0.6928], ["O", 0.099, 0.8783, 0.7169], ["Hf", 0.3289, 0.3483, 0.935], ["O", 0.4097, 0.1143, 0.7275], ["O", 0.0582, 0.1157, 0.728], ["O", 0.1491, 0.6488, 0.7887], ["O", 0.0852, 0.926, 0.8362], ["O", 0.6838, 0.3339, 0.6729], ["O", 0.9837, 0.5024, 0.9594], ["O", 0.0012, 0.5503, 0.7259], ["O", 0.1772, 0.8621, 0.9588], ["O", 0.3711, 0.1952, 0.8172], ["O", 0.8097, 0.0033, 0.9056], ["Sc", 0.6628, 0.875, 0.8712], ["O", 0.6165, 0.1396, 0.9065], ["O", 0.9013, 0.235, 0.731], ["Sc", 0.175, 0.1654, 0.6907], ["N", 0.6797, 0.8527, 0.6741], ["Hf", 0.7552, 0.5744, 0.7679], ["O", 0.5041, 0.0154, 0.9592], ["O", 0.4427, 0.4622, 0.8517], ["O", 0.3696, 0.5459, 0.798], ["O", 0.6669, 0.3479, 0.9582], ["O", 0.0891, 0.3786, 0.8954], ["Sc", 0.5533, 0.6155, 0.8201], ["Sc", 0.1322, 0.8193, 0.8067], ["O", 0.7029, 0.3035, 0.7295], ["N", 0.4601, 0.8323, 0.7777], ["Sc", 0.977, 0.4838, 0.8126], ["O", 0.8388, 0.1837, 0.6729], ["O", 0.3248, 0.8158, 0.7212], ["Hf", 0.0742, 0.2621, 0.7576], ["O", 0.3277, 0.1762, 0.9581], ["O", 0.8736, 0.399, 0.9058], ["O", 0.8151, 0.6027, 0.8968], ["Sc", 0.3304, 0.6912, 0.8139], ["O", 0.3611, 0.4987, 0.9036], ["O", 0.9029, 0.3344, 0.8435], ["Sc", 0.4965, 0.1804, 0.934], ["O", 0.649, 0.6772, 0.7786], ["O", 0.5274, 0.5071, 0.6733], ["O", 0.6626, 0.84, 0.9561], ["O", 0.2197, 0.464, 0.7396], ["Sc", 0.2939, 0.9604, 0.6939], ["O", 0.4672, 0.968, 0.671], ["Sc", 0.5764, 0.3053, 0.8145], ["Hf", 0.5509, 0.9862, 0.811], ["Hf", 0.6012, 0.4985, 0.8806], ["O", 0.5007, 0.3449, 0.911], ["O", 0.1646, 0.8082, 0.6665], ["Hf", 0.8562, 0.3464, 0.6982], ["O", 0.9664, 0.3149, 0.788], ["O", 0.6268, 0.9706, 0.7262], ["O", 0.334, 0.0059, 0.9095], ["O", 0.3438, 0.6915, 0.9579], ["O", 0.9885, 0.9738, 0.957], ["O", 0.7914, 0.4281, 0.7906], ["Sc", 0.8435, 0.0285, 0.6999], ["O", 0.1964, 0.9936, 0.7785], ["Sc", 0.006, 0.6884, 0.6928], ["N", 0.5508, 0.1404, 0.7845], ["Sc", 0.297, 0.8164, 0.9325], ["Sc", 0.9988, 0.0758, 0.8836], ["O", 0.352, 0.6496, 0.6709], ["Sc", 0.3776, 0.1901, 0.7666], ["Sc", 0.8288, 0.8251, 0.9322], ["O", 0.2525, 0.277, 0.7762], ["N", 0.6557, 0.0601, 0.8514], ["O", 0.9991, 0.0863, 0.7878], ["O", 0.1539, 0.6914, 0.9038], ["O", 0.8539, 0.9231, 0.8526], ["Sc", 0.6957, 0.6911, 0.6974], ["Hf", 0.4837, 0.6707, 0.9303], ["N", 0.4782, 0.5191, 0.9577], ["Sc", 0.4697, 0.9804, 0.7476], ["Hf", 0.6729, 0.0234, 0.9345], ["Sc", 0.0486, 0.5375, 0.8788], ["O", 0.5038, 0.6652, 0.7229], ["O", 0.1796, 0.1781, 0.9075], ["Sc", 0.7428, 0.26, 0.8726], ["O", 0.9902, 0.8906, 0.8997], ["N", 0.4931, 0.8494, 0.9043], ["Hf", 0.2329, 0.4035, 0.8647], ["O", 0.1982, 0.3375, 0.6716], ["O", 0.532, 0.7714, 0.8352], ["Sc", 0.1883, 0.6318, 0.744], ["O", 0.7216, 0.6324, 0.8432], ["O", 0.6468, 0.7031, 0.9], ["N", 0.8347, 0.1771, 0.9565], ["O", 0.7391, 0.0418, 0.7883], ["Sc", 0.0005, 0.3445, 0.9375], ["O", 0.8442, 0.6844, 0.6716], ["O", 0.1892, 0.5397, 0.8452], ["Sc", 0.3568, 0.492, 0.6952], ["Sc", 0.16, 0.0041, 0.9313], ["Sc", 0.0126, 0.9235, 0.7503], ["Hf", 0.1654, 0.1183, 0.815], ["Sc", 0.7657, 0.2423, 0.7658], ["O", 0.9441, 0.7436, 0.7772], ["Sc", 0.5562, 0.3343, 0.7057], ["O", 0.8113, 0.8611, 0.7303], ["O", 0.5435, 0.4115, 0.7802], ["O", 0.7005, 0.5433, 0.7256], ["Sc", 0.8961, 0.1504, 0.8212], ["Sc", 0.4148, 0.4874, 0.7602], ["O", 0.6391, 0.353, 0.8576], ["Hf", 0.9117, 0.766, 0.8607], ["O", 0.3249, 0.1399, 0.671], ["O", 0.9817, 0.5039, 0.6699], ["N", 0.0959, 0.2102, 0.8454], ["O", 0.9956, 0.0337, 0.6708], ["Hf", 0.8273, 0.5067, 0.9368], ["O", 0.3487, 0.8825, 0.8323], ["O", 0.1651, 0.342, 0.9588], ["Sc", 0.6498, 0.85, 0.7601], ["O", 0.3852, 0.3495, 0.7225], ["O", 0.8294, 0.6714, 0.9583], ["Sc", 0.4497, 0.9714, 0.8775]]}, "structure_after_r2scan": {"lattice_angstrom": [[9.567, 5.524, 0.0], [-9.567, 5.524, 0.0], [0.0, 0.0, 44.549]], "sites_fractional": [["Ga", 0.9992, 0.499, 0.6292], ["Ga", 0.1659, 0.8288, 0.6262], ["Ga", 0.9991, 0.0014, 0.6301], ["Ga", 0.1697, 0.3332, 0.6294], ["Ga", 0.3339, 0.6631, 0.629], ["Ga", 0.3345, 0.1627, 0.6295], ["Ga", 0.5054, 0.5015, 0.6304], ["Ga", 0.6706, 0.8365, 0.6315], ["Ga", 0.4976, 0.9966, 0.6299], ["Ga", 0.6695, 0.3334, 0.6312], ["Ga", 0.8347, 0.6682, 0.6297], ["Ga", 0.8337, 0.1662, 0.6307], ["N", 0.1675, 0.661, 0.6143], ["N", 0.3338, 0.9981, 0.6145], ["N", 0.1691, 0.166, 0.6155], ["N", 0.3371, 0.4981, 0.6153], ["N", 0.501, 0.8318, 0.6156], ["N", 0.5018, 0.332, 0.6167], ["N", 0.6687, 0.669, 0.6157], ["N", 0.834, 0.0019, 0.6154], ["N", 0.6658, 0.1649, 0.6164], ["N", 0.8323, 0.5002, 0.6153], ["N", 1.0, 0.8354, 0.6151], ["N", 0.0016, 0.3322, 0.6161], ["Ga", 0.1669, 0.6652, 0.5709], ["Ga", 0.3342, 0.0004, 0.5711], ["Ga", 0.1668, 0.1664, 0.5717], ["Ga", 0.3341, 0.4997, 0.5716], ["Ga", 0.5007, 0.8333, 0.5719], ["Ga", 0.5006, 0.3334, 0.5722], ["Ga", 0.667, 0.6675, 0.5719], ["Ga", 0.8331, 0.0001, 0.5718], ["Ga", 0.6666, 0.1665, 0.5722], ["Ga", 0.8328, 0.5001, 0.5717], ["Ga", 0.9992, 0.8339, 0.5714], ["Ga", 0.0002, 0.333, 0.5719], ["N", 0.0, 0.5, 0.5571], ["N", 0.1667, 0.8333, 0.5571], ["N", 0.0, 0.0, 0.5571], ["N", 0.1667, 0.3333, 0.5571], ["N", 0.3333, 0.6667, 0.5571], ["N", 0.3333, 0.1667, 0.5571], ["N", 0.5, 0.5, 0.5571], ["N", 0.6667, 0.8333, 0.5571], ["N", 0.5, 0.0, 0.5571], ["N", 0.6667, 0.3333, 0.5571], ["N", 0.8333, 0.6667, 0.5571], ["N", 0.8333, 0.1667, 0.5571], ["Ga", 0.0, 0.5, 0.5132], ["Ga", 0.1667, 0.8333, 0.5132], ["Ga", 0.0, 0.0, 0.5132], ["Ga", 0.1667, 0.3333, 0.5132], ["Ga", 0.3333, 0.6667, 0.5132], ["Ga", 0.3333, 0.1667, 0.5132], ["Ga", 0.5, 0.5, 0.5132], ["Ga", 0.6667, 0.8333, 0.5132], ["Ga", 0.5, 0.0, 0.5132], ["Ga", 0.6667, 0.3333, 0.5132], ["Ga", 0.8333, 0.6667, 0.5132], ["Ga", 0.8333, 0.1667, 0.5132], ["N", 0.1667, 0.6667, 0.4988], ["N", 0.3333, 1.0, 0.4988], ["N", 0.1667, 0.1667, 0.4988], ["N", 0.3333, 0.5, 0.4988], ["N", 0.5, 0.8333, 0.4988], ["N", 0.5, 0.3333, 0.4988], ["N", 0.6667, 0.6667, 0.4988], ["N", 0.8333, 1.0, 0.4988], ["N", 0.6667, 0.1667, 0.4988], ["N", 0.8333, 0.5, 0.4988], ["N", 0.0, 0.8333, 0.4988], ["N", 1.0, 0.3333, 0.4988], ["Ga", 0.1667, 0.6667, 0.4549], ["Ga", 0.3333, 1.0, 0.4549], ["Ga", 0.1667, 0.1667, 0.4549], ["Ga", 0.3333, 0.5, 0.4549], ["Ga", 0.5, 0.8333, 0.4549], ["Ga", 0.5, 0.3333, 0.4549], ["Ga", 0.6667, 0.6667, 0.4549], ["Ga", 0.8333, 1.0, 0.4549], ["Ga", 0.6667, 0.1667, 0.4549], ["Ga", 0.8333, 0.5, 0.4549], ["Ga", 0.0, 0.8333, 0.4549], ["Ga", 1.0, 0.3333, 0.4549], ["N", 0.0, 0.5, 0.4405], ["N", 0.1667, 0.8333, 0.4405], ["N", 0.0, 0.0, 0.4405], ["N", 0.1667, 0.3333, 0.4405], ["N", 0.3333, 0.6667, 0.4405], ["N", 0.3333, 0.1667, 0.4405], ["N", 0.5, 0.5, 0.4405], ["N", 0.6667, 0.8333, 0.4405], ["N", 0.5, 0.0, 0.4405], ["N", 0.6667, 0.3333, 0.4405], ["N", 0.8333, 0.6667, 0.4405], ["N", 0.8333, 0.1667, 0.4405], ["Ga", 0.0, 0.5, 0.3966], ["Ga", 0.1667, 0.8333, 0.3966], ["Ga", 0.0, 0.0, 0.3966], ["Ga", 0.1667, 0.3333, 0.3966], ["Ga", 0.3333, 0.6667, 0.3966], ["Ga", 0.3333, 0.1667, 0.3966], ["Ga", 0.5, 0.5, 0.3966], ["Ga", 0.6667, 0.8333, 0.3966], ["Ga", 0.5, 0.0, 0.3966], ["Ga", 0.6667, 0.3333, 0.3966], ["Ga", 0.8333, 0.6667, 0.3966], ["Ga", 0.8333, 0.1667, 0.3966], ["N", 0.1667, 0.6667, 0.3822], ["N", 0.3333, 1.0, 0.3822], ["N", 0.1667, 0.1667, 0.3822], ["N", 0.3333, 0.5, 0.3822], ["N", 0.5, 0.8333, 0.3822], ["N", 0.5, 0.3333, 0.3822], ["N", 0.6667, 0.6667, 0.3822], ["N", 0.8333, 1.0, 0.3822], ["N", 0.6667, 0.1667, 0.3822], ["N", 0.8333, 0.5, 0.3822], ["N", 0.0, 0.8333, 0.3822], ["N", 1.0, 0.3333, 0.3822], ["H", 0.3333, 1.0, 0.3594], ["H", 0.1667, 0.1667, 0.3594], ["H", 0.3333, 0.5, 0.3594], ["H", 0.5, 0.8333, 0.3594], ["H", 0.6667, 0.6667, 0.3594], ["H", 0.6667, 0.1667, 0.3594], ["H", 0.8333, 0.5, 0.3594], ["H", 0.0, 0.8333, 0.3594], ["H", 1.0, 0.3333, 0.3594], ["Ga", 0.9996, 0.5016, 0.0016], ["Ga", 0.1655, 0.8352, 0.9999], ["Ga", 0.997, 0.998, 0.9986], ["Ga", 0.1663, 0.335, 0.0008], ["Ga", 0.333, 0.6662, 0.9997], ["Ga", 0.3317, 0.1667, 0.001], ["Ga", 0.4982, 0.5022, 0.9984], ["Ga", 0.6654, 0.8333, 0.0001], ["Ga", 0.5, 0.0019, 0.0012], ["Ga", 0.6656, 0.3336, 0.0005], ["Ga", 0.8329, 0.669, 0.0005], ["Ga", 0.8329, 0.1684, 0.9983], ["N", 0.1673, 0.6689, 0.014], ["N", 0.333, 0.0013, 0.0148], ["N", 0.1635, 0.165, 0.0138], ["N", 0.3316, 0.5011, 0.015], ["N", 0.4999, 0.834, 0.0142], ["N", 0.4989, 0.3346, 0.014], ["N", 0.6661, 0.6679, 0.0141], ["N", 0.8324, 0.0, 0.0137], ["N", 0.667, 0.1688, 0.0148], ["N", 0.8317, 0.5015, 0.0145], ["N", 0.9993, 0.8337, 0.0146], ["N", 0.9994, 0.3344, 0.0146], ["Ga", 0.1673, 0.6673, 0.0581], ["Ga", 0.3334, 0.0002, 0.0584], ["Ga", 0.1658, 0.1661, 0.058], ["Ga", 0.3333, 0.5003, 0.0582], ["Ga", 0.5002, 0.8333, 0.0582], ["Ga", 0.5, 0.334, 0.0579], ["Ga", 0.6663, 0.6667, 0.058], ["Ga", 0.8334, 0.0002, 0.0576], ["Ga", 0.6673, 0.1672, 0.0582], ["Ga", 0.8329, 0.5003, 0.0584], ["Ga", 1.0, 0.8337, 0.0581], ["Ga", 0.9997, 0.333, 0.0582], ["N", 0.0, 0.5, 0.0727], ["N", 0.1667, 0.8333, 0.0727], ["N", 0.0, 0.0, 0.0727], ["N", 0.1667, 0.3333, 0.0727], ["N", 0.3333, 0.6667, 0.0727], ["N", 0.3333, 0.1667, 0.0727], ["N", 0.5, 0.5, 0.0727], ["N", 0.6667, 0.8333, 0.0727], ["N", 0.5, 0.0, 0.0727], ["N", 0.6667, 0.3333, 0.0727], ["N", 0.8333, 0.6667, 0.0727], ["N", 0.8333, 0.1667, 0.0727], ["Ga", 0.0, 0.5, 0.1166], ["Ga", 0.1667, 0.8333, 0.1166], ["Ga", 0.0, 0.0, 0.1166], ["Ga", 0.1667, 0.3333, 0.1166], ["Ga", 0.3333, 0.6667, 0.1166], ["Ga", 0.3333, 0.1667, 0.1166], ["Ga", 0.5, 0.5, 0.1166], ["Ga", 0.6667, 0.8333, 0.1166], ["Ga", 0.5, 0.0, 0.1166], ["Ga", 0.6667, 0.3333, 0.1166], ["Ga", 0.8333, 0.6667, 0.1166], ["Ga", 0.8333, 0.1667, 0.1166], ["N", 0.1667, 0.6667, 0.131], ["N", 0.3333, 1.0, 0.131], ["N", 0.1667, 0.1667, 0.131], ["N", 0.3333, 0.5, 0.131], ["N", 0.5, 0.8333, 0.131], ["N", 0.5, 0.3333, 0.131], ["N", 0.6667, 0.6667, 0.131], ["N", 0.8333, 1.0, 0.131], ["N", 0.6667, 0.1667, 0.131], ["N", 0.8333, 0.5, 0.131], ["N", 0.0, 0.8333, 0.131], ["N", 1.0, 0.3333, 0.131], ["Ga", 0.1667, 0.6667, 0.1749], ["Ga", 0.3333, 1.0, 0.1749], ["Ga", 0.1667, 0.1667, 0.1749], ["Ga", 0.3333, 0.5, 0.1749], ["Ga", 0.5, 0.8333, 0.1749], ["Ga", 0.5, 0.3333, 0.1749], ["Ga", 0.6667, 0.6667, 0.1749], ["Ga", 0.8333, 1.0, 0.1749], ["Ga", 0.6667, 0.1667, 0.1749], ["Ga", 0.8333, 0.5, 0.1749], ["Ga", 0.0, 0.8333, 0.1749], ["Ga", 1.0, 0.3333, 0.1749], ["N", 0.0, 0.5, 0.1893], ["N", 0.1667, 0.8333, 0.1893], ["N", 0.0, 0.0, 0.1893], ["N", 0.1667, 0.3333, 0.1893], ["N", 0.3333, 0.6667, 0.1893], ["N", 0.3333, 0.1667, 0.1893], ["N", 0.5, 0.5, 0.1893], ["N", 0.6667, 0.8333, 0.1893], ["N", 0.5, 0.0, 0.1893], ["N", 0.6667, 0.3333, 0.1893], ["N", 0.8333, 0.6667, 0.1893], ["N", 0.8333, 0.1667, 0.1893], ["Ga", 0.0, 0.5, 0.2332], ["Ga", 0.1667, 0.8333, 0.2332], ["Ga", 0.0, 0.0, 0.2332], ["Ga", 0.1667, 0.3333, 0.2332], ["Ga", 0.3333, 0.6667, 0.2332], ["Ga", 0.3333, 0.1667, 0.2332], ["Ga", 0.5, 0.5, 0.2332], ["Ga", 0.6667, 0.8333, 0.2332], ["Ga", 0.5, 0.0, 0.2332], ["Ga", 0.6667, 0.3333, 0.2332], ["Ga", 0.8333, 0.6667, 0.2332], ["Ga", 0.8333, 0.1667, 0.2332], ["N", 0.1667, 0.6667, 0.2476], ["N", 0.3333, 1.0, 0.2476], ["N", 0.1667, 0.1667, 0.2476], ["N", 0.3333, 0.5, 0.2476], ["N", 0.5, 0.8333, 0.2476], ["N", 0.5, 0.3333, 0.2476], ["N", 0.6667, 0.6667, 0.2476], ["N", 0.8333, 1.0, 0.2476], ["N", 0.6667, 0.1667, 0.2476], ["N", 0.8333, 0.5, 0.2476], ["N", 0.0, 0.8333, 0.2476], ["N", 1.0, 0.3333, 0.2476], ["H", 0.3333, 1.0, 0.2705], ["H", 0.1667, 0.1667, 0.2705], ["H", 0.3333, 0.5, 0.2705], ["H", 0.5, 0.8333, 0.2705], ["H", 0.6667, 0.6667, 0.2705], ["H", 0.6667, 0.1667, 0.2705], ["H", 0.8333, 0.5, 0.2705], ["H", 0.0, 0.8333, 0.2705], ["H", 1.0, 0.3333, 0.2705], ["O", 0.9919, 0.6355, 0.8403], ["Hf", 0.4974, 0.8226, 0.693], ["O", 0.0932, 0.8667, 0.7175], ["Hf", 0.3267, 0.3382, 0.9348], ["O", 0.4032, 0.1041, 0.7281], ["O", 0.054, 0.1071, 0.7276], ["O", 0.1429, 0.6348, 0.789], ["O", 0.0783, 0.9087, 0.8353], ["O", 0.6779, 0.3275, 0.673], ["O", 0.9834, 0.4942, 0.9597], ["O", 0.9951, 0.5404, 0.7265], ["O", 0.1764, 0.8525, 0.959], ["O", 0.3643, 0.1816, 0.8167], ["O", 0.8086, 0.9908, 0.9064], ["Sc", 0.6632, 0.8623, 0.8714], ["O", 0.6145, 0.1281, 0.9061], ["O", 0.8965, 0.2238, 0.7304], ["Sc", 0.1822, 0.1709, 0.6917], ["N", 0.6787, 0.8508, 0.6741], ["Hf", 0.7437, 0.5538, 0.7666], ["O", 0.5066, 0.0107, 0.9595], ["O", 0.4418, 0.4499, 0.852], ["O", 0.3646, 0.533, 0.7988], ["O", 0.668, 0.3417, 0.958], ["O", 0.0847, 0.359, 0.8952], ["Sc", 0.55, 0.6035, 0.8202], ["Sc", 0.1055, 0.7951, 0.8039], ["O", 0.6954, 0.2918, 0.7298], ["N", 0.4524, 0.8171, 0.7781], ["Sc", 0.9675, 0.4683, 0.8118], ["O", 0.8354, 0.1783, 0.6726], ["O", 0.3172, 0.8052, 0.721], ["Hf", 0.067, 0.2493, 0.7582], ["O", 0.3277, 0.1677, 0.9582], ["O", 0.8729, 0.3866, 0.9062], ["O", 0.8144, 0.5898, 0.8963], ["Sc", 0.3255, 0.6802, 0.815], ["O", 0.3579, 0.4884, 0.9039], ["O", 0.9067, 0.3294, 0.8443], ["Sc", 0.4968, 0.1718, 0.9341], ["O", 0.6379, 0.6565, 0.7776], ["O", 0.5237, 0.5098, 0.6724], ["O", 0.6612, 0.8318, 0.9565], ["O", 0.214, 0.4531, 0.7402], ["Sc", 0.2878, 0.9518, 0.6944], ["O", 0.4623, 0.9628, 0.671], ["Sc", 0.5706, 0.2899, 0.8144], ["Hf", 0.5504, 0.9694, 0.8121], ["Hf", 0.6015, 0.4854, 0.8802], ["O", 0.4986, 0.3336, 0.9107], ["O", 0.1576, 0.8024, 0.6665], ["Hf", 0.8494, 0.3377, 0.6984], ["O", 0.9554, 0.2982, 0.7881], ["O", 0.6175, 0.9622, 0.7274], ["O", 0.3322, 0.993, 0.9099], ["O", 0.3438, 0.6838, 0.9581], ["O", 0.9891, 0.9672, 0.9573], ["O", 0.7824, 0.412, 0.7902], ["Sc", 0.8474, 0.0258, 0.6997], ["O", 0.1872, 0.9772, 0.7781], ["Sc", 0.0007, 0.6801, 0.6931], ["N", 0.5454, 0.1237, 0.7853], ["Sc", 0.2902, 0.8008, 0.9321], ["Sc", 0.9977, 0.0667, 0.8841], ["O", 0.3499, 0.6495, 0.6706], ["Sc", 0.3692, 0.1739, 0.7677], ["Sc", 0.8286, 0.8202, 0.9325], ["O", 0.2473, 0.2648, 0.7755], ["N", 0.6724, 0.0538, 0.8508], ["O", 0.9944, 0.0724, 0.7875], ["O", 0.1424, 0.6721, 0.9048], ["O", 0.8539, 0.9114, 0.8534], ["Sc", 0.6906, 0.6842, 0.697], ["Hf", 0.4825, 0.6608, 0.9301], ["N", 0.477, 0.5084, 0.9575], ["Sc", 0.4577, 0.9644, 0.7489], ["Hf", 0.6715, 0.0139, 0.9347], ["Sc", 0.045, 0.5221, 0.8779], ["O", 0.501, 0.6614, 0.7223], ["O", 0.1806, 0.167, 0.9073], ["Sc", 0.7445, 0.2501, 0.8726], ["O", 0.9898, 0.8802, 0.9003], ["N", 0.4905, 0.8381, 0.9044], ["Hf", 0.2312, 0.3894, 0.8648], ["O", 0.1971, 0.3365, 0.6711], ["O", 0.535, 0.7625, 0.8347], ["Sc", 0.1836, 0.6206, 0.7444], ["O", 0.7195, 0.6223, 0.8431], ["O", 0.6469, 0.6927, 0.9004], ["N", 0.8327, 0.1686, 0.9566], ["O", 0.7345, 0.0238, 0.7879], ["Sc", 0.9987, 0.3353, 0.9374], ["O", 0.8414, 0.6802, 0.6714], ["O", 0.1916, 0.5291, 0.8463], ["Sc", 0.3549, 0.4917, 0.6949], ["Sc", 0.1598, 0.994, 0.9313], ["Sc", 0.0036, 0.9146, 0.7499], ["Hf", 0.1576, 0.1012, 0.8151], ["Sc", 0.7561, 0.2224, 0.7653], ["O", 0.9319, 0.7274, 0.7762], ["Sc", 0.546, 0.317, 0.706], ["O", 0.8061, 0.8532, 0.7299], ["O", 0.5348, 0.3917, 0.7787], ["O", 0.6916, 0.5305, 0.7244], ["Sc", 0.8871, 0.1354, 0.8221], ["Sc", 0.4054, 0.4715, 0.7609], ["O", 0.6373, 0.3394, 0.8573], ["Hf", 0.9096, 0.7539, 0.8611], ["O", 0.3267, 0.1378, 0.6715], ["O", 0.9754, 0.4962, 0.6701], ["N", 0.0914, 0.1962, 0.8452], ["O", 0.0009, 0.0348, 0.671], ["Hf", 0.8294, 0.4994, 0.9367], ["O", 0.3599, 0.8726, 0.8352], ["O", 0.1637, 0.3327, 0.9589], ["Sc", 0.6402, 0.8346, 0.7596], ["O", 0.3753, 0.3401, 0.7202], ["O", 0.8301, 0.6641, 0.9581], ["Sc", 0.4502, 0.9626, 0.8783]]}, "definitions": "The barrier for holes is the channel's valence edge less the insulator's, and that for electrons is the insulator's conduction edge less the channel's. By our own rule, the glass's valence edge passes over one filled level for every 20 anions, which in oxides usually puts it 0.2 to 0.7 eV under the highest, and with nitrogen can put it further. Its conduction edge passes over up to as many empty levels that are spread over fewer than ten atoms.", "run_times": ["r²SCAN and HSE06 on the channel's crystal (4 atoms): 11 s on 16 vCPUs (Intel Xeon).", "melt, quench and vibrations of the glass with PET-MAD, 6 runs (103 atoms): 2,882 to 3,126 s each on 4 vCPUs (AMD EPYC).", "r²SCAN relaxation of the glass in the DFT code, 6 runs (103 atoms): 151 to 494 s each on 16 vCPUs (AMD EPYC, Intel Xeon).", "levels of the glass in the DFT code, once with HSE06 and twice with dielectric-dependent PBE0, 6 runs (103 atoms): 310 to 1,137 s each on 16 vCPUs (AMD EPYC, Intel Xeon).", "melt and quench of the insulator on the channel with PET-MAD, 10 runs (287 atoms): 1,203 to 3,699 s each on 16 vCPUs (AMD EPYC).", "r²SCAN relaxation of the stack in the DFT code, 10 runs (377 atoms): 446 to 960 s each on 16 vCPUs (AMD EPYC, Intel Xeon)."]}